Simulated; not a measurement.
{"formula": "Hf6TaIn5", "space_group": "Cmmm", "property": "plasma frequency and Fermi velocity", "method": {"name": "r²SCAN", "program": "The DFT code and BoltzTraP2 26.3.1", "known_error": "In our tests on 28 metals, its plasma frequencies missed the measured ones by 13% in the median and were mostly too high, most of all in the magnets Fe and FeSn, at 1.7 and 2.6 times the measured."}, "notes": ["BoltzTraP2 interpolated the bands from 972 irreducible k-points. The sums over the Fermi surface are at 300 K, without spin–orbit coupling. The plasma frequency is Drude's, unscreened. All electrons are taken to have one mean free path λ, which isn't calculated. Correlations that make electrons heavier are left out."], "structure": {"cell": {"a": 4.406, "b": 13.556, "c": 8.505}, "sites": [["Hf", "4k", 0, 0, 0.2392], ["Hf", "8n", 0, 0.3355, 0.2414], ["Ta", "2b", 0.5, 0, 0], ["In", "2c", 0.5, 0, 0.5], ["In", "4i", 0, 0.162, 0], ["In", "4j", 0, 0.168, 0.5]], "relaxed_in": "r²SCAN", "starting_structure": "a calculated one from the Alexandria database"}, "values": {"plasma_frequency_eV": 2.54, "rms_fermi_velocity_1e5_m_per_s": 3.04, "resistivity_times_mean_free_path_1e-16_ohm_m2": 24.8, "lowest_plasma_frequency_eV": 2.37, "highest_plasma_frequency_eV": 2.72, "resistivity_times_mean_free_path_along_best_axis_1e-16_ohm_m2": 21.9, "resistivity_times_mean_free_path_along_worst_axis_1e-16_ohm_m2": 26.8}, "ground_state": {"method": "r²SCAN", "program": "dft", "energy_above_hull_meV_per_atom": 28, "magnetic_order": "none"}, "notes_on_the_results": {"notes": ["The plasma frequency is 2.72 eV along b, 2.51 along a and 2.37 along c, with a root mean square of 2.54. On their own k-mesh, these sums have 0.56 states per eV and atom at the Fermi level.", "The resistivity times λ is 21.9 × 10⁻¹⁶ Ω m² along b, 26.2 along a and 26.8 along c, with a harmonic mean of 24.8."]}, "run_times": {"this_property": ["r²SCAN single point with band energies, 7 runs (12 atoms, 162 k-points): from 15 s (bands at 168 k-points) to 86 s (bands at 392 k-points) on 16 vCPUs, summing to 3.9 min.", "BoltzTraP2, band interpolation and Boltzmann transport, 4 runs (12 atoms, 8 bands): from 4 s (66 irreducible k-points) to 7 s (972 irreducible k-points) on 4 vCPUs (AMD EPYC), summing to 19 s.", "Together these used 64 vCPU-minutes."]}}